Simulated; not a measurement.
{"formula": "La10OSe14", "space_group": "I4_1/acd", "property": "the band gap in LAK, TASK, mTASK or HLE17, semilocal stand-ins for a hybrid", "method": {"name": "a meta-GGA made for gaps, starting from the crystal as relaxed in r²SCAN+rVV10", "program": "VASP 6.6.1", "settings": {"functional": "TASK"}, "in_general": "Each meta-GGA is self-consistent on the ground state's structure and magnetic order, without spin–orbit coupling. Against measured gaps, our mean signed errors for s–p semiconductors and for insulators over 4.5 eV were: TASK +0.1 and −0.5 eV, mTASK +0.4 and +0.5, LAK −0.2 and −2.4, HLE17 −0.3 and −1.7, and r²SCAN −0.6 and −2.5. All were low for oxides with empty d shells, and TASK averaged −0.7 in oxides and fluorides. VASP gives the levels, and our own scripts find the band edges. Any check in GPAW calls Libxc through a wrapper of our own for LAK and HLE17, and makes some of its PAW files afresh."}, "structure": {"origin_choice": 2, "cell": {"a": 15.925, "c": 21.052}, "sites": [["La", "16f", 0.1336, 0.3836, 0.125], ["La", "32g", 0.0049, 0.3795, 0.31], ["La", "32g", 0.1298, 0.0273, 0.0472], ["O", "8a", 0, 0.25, 0.375], ["Se", "16e", 0.3545, 0, 0.25], ["Se", "32g", 0.0223, 0.1186, 0.5013], ["Se", "32g", 0.0387, 0.0713, 0.1719], ["Se", "32g", 0.1575, 0.071, 0.9073]], "relaxed_in": "r²SCAN+rVV10", "starting_structure": "a measured one from the Crystallography Open Database"}, "values": {"band_gap_in_TASK_in_eV": null, "excess_of_the_least_direct_gap_over_the_band_gap_in_TASK_in_eV": null}, "notes_on_the_results": {"notes": ["Band gap in TASK, by VASP, on the structure that r²SCAN+rVV10 gave: not settled, since VASP was stopped at our time limit for one cycle."]}, "run_times": {"this_calculation": ["VASP, TASK ground state and band-edge search, unfinished (100 atoms, 4 k-points): 17 h on 60 vCPUs (AMD EPYC)."]}}